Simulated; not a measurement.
{"series": "Loss of a proton from Bi(III) with 1 × oxalate, at a net charge of q", "what_changes": "the net charge q, by protons", "about": "These values are gathered from the members' own records, and the series may have further members that aren't given here. A pair of members is compared in the methods that have both. The methods disagree on it if two put it in opposite orders, each by more than any stated margin, and it's otherwise too close to tell if one is within that margin. Signs are counted likewise. A percentage is null where the mean size is within the margin. Agreement between methods doesn't show that they're right.", "quantities": [{"quantity": "pKa, with 12 outer waters", "methods_and_checks": ["Single points in def2-TZVPD and SMD water, with any CCSD(T) in a local approximation (DLPNO) and near its basis limit, on B3LYP-D4's structures and vibrations of the lowest forms that a learned potential proposed, at 25 °C. Any CCSD(T) has ωB97M-V's outer waters. All methods share their arrangements, which scatter by about 6 kJ/mol a solute, so small differences between members may be chance. Against 183 pKa values of complexes and oxoacids that were measured, or follow from measured constants, ωB97M-V's values with 12 outer waters were 1.6 powers of ten off on average (26% of their mean size), with a mean error of −0.3. The other methods' average misses were: PBE0-D3(BJ) 2.2, r²SCAN-D4 2.6, CCSD(T) 2.1 (on 81). Between like-charged cases that differ only in the ion or the ligand, the 1548 changes were off by 55% of their measured mean size, and 90% of the 1221 of a power of ten or more had the right sign. Within one oxidation state, the 563 changes were off by 80% of their measured mean size, and 85% of the 362 of a power of ten or more had the right sign. The check of ωB97M-V, whose marks were 2 powers of ten, 50% and 85%, was missed. "], "members": [{"member": "q = +2", "note": "[Bi(C₂HO₄)(H₂O)₆]²⁺ ⇌ [Bi(C₂O₄)(H₂O)₆]⁺ + H⁺.", "ωB97M-V": -3.0, "PBE0-D3(BJ)": -4.5, "r²SCAN-D4": -4.2, "CCSD(T)": -4.4}, {"member": "q = +1", "note": "[Bi(C₂O₄)(H₂O)₆]⁺ ⇌ [Bi(C₂O₄)(OH)(H₂O)₃] + 2 H₂O + H⁺.", "ωB97M-V": 6.3, "PBE0-D3(BJ)": 4.4, "r²SCAN-D4": 5.1, "CCSD(T)": 5.2}], "agreement": {"margin": 0.5, "all methods": {"on_each_member's_sign": {"agree": 2, "disagree": 0}, "on_each_pair's_order": {"agree": 1, "disagree": 0}}, "PBE0-D3(BJ) against ωB97M-V": {"on_each_member's_sign": {"agree": 2, "disagree": 0}, "on_each_pair's_order": {"agree": 1, "disagree": 0}, "mean_difference": -1.7, "mean_absolute_difference_as_percent_of_the_mean_size": 36.6, "mean_absolute_difference_in_changes_between_members_as_percent_of_their_mean_size": 4.3}, "r²SCAN-D4 against ωB97M-V": {"on_each_member's_sign": {"agree": 2, "disagree": 0}, "on_each_pair's_order": {"agree": 1, "disagree": 0}, "mean_difference": -1.2, "mean_absolute_difference_as_percent_of_the_mean_size": 25.8, "mean_absolute_difference_in_changes_between_members_as_percent_of_their_mean_size": 0.0}, "CCSD(T) against ωB97M-V": {"on_each_member's_sign": {"agree": 2, "disagree": 0}, "on_each_pair's_order": {"agree": 1, "disagree": 0}, "mean_difference": -1.25, "mean_absolute_difference_as_percent_of_the_mean_size": 26.9, "mean_absolute_difference_in_changes_between_members_as_percent_of_their_mean_size": 3.2}}}, {"quantity": "pKa, with no outer waters", "methods_and_checks": ["Single points in def2-TZVPD and SMD water, with any CCSD(T) in a local approximation (DLPNO) and near its basis limit, on B3LYP-D4's structures and vibrations of the lowest forms that a learned potential proposed, at 25 °C. Each species' form was chosen by ωB97M-V, allowing for outer waters, and so needn't be its lowest without them, or in another method. Against 184 pKa values of complexes and oxoacids that were measured, or follow from measured constants, ωB97M-V's values with no outer waters were 3.7 powers of ten off on average (61% of their mean size), with a mean error of −1.6. The other methods' average misses were: PBE0-D3(BJ) 3.7, r²SCAN-D4 3.6, LC-ωPBE-D3(BJ) 3.8, CCSD(T) 4.3 (on 98). Between like-charged cases that differ only in the ion or the ligand, the 1583 changes were off by 91% of their measured mean size, and 87% of the 1256 of a power of ten or more had the right sign. Within one oxidation state, the 564 changes were off by 118% of their measured mean size, and 85% of the 363 of a power of ten or more had the right sign. The check of ωB97M-V, whose marks were 2 powers of ten, 50% and 85%, was missed. "], "members": [{"member": "q = +2", "note": "[Bi(C₂HO₄)(H₂O)₆]²⁺ ⇌ [Bi(C₂O₄)(H₂O)₆]⁺ + H⁺.", "ωB97M-V": -5.9, "PBE0-D3(BJ)": -3.4, "r²SCAN-D4": -4.3, "LC-ωPBE-D3(BJ)": -3.6, "CCSD(T)": -5.8}, {"member": "q = +1", "note": "[Bi(C₂O₄)(H₂O)₆]⁺ ⇌ [Bi(C₂O₄)(OH)(H₂O)₃] + 2 H₂O + H⁺.", "ωB97M-V": -2.2, "PBE0-D3(BJ)": 0.3, "r²SCAN-D4": 0.0, "LC-ωPBE-D3(BJ)": -0.5, "CCSD(T)": -1.6}], "agreement": {"margin": 0.5, "all methods": {"on_each_member's_sign": {"agree": 1, "disagree": 0, "too_close_to_tell": 1}, "on_each_pair's_order": {"agree": 1, "disagree": 0}}, "PBE0-D3(BJ) against ωB97M-V": {"on_each_member's_sign": {"agree": 1, "disagree": 0, "too_close_to_tell": 1}, "on_each_pair's_order": {"agree": 1, "disagree": 0}, "mean_difference": 2.5, "mean_absolute_difference_as_percent_of_the_mean_size": 61.7, "mean_absolute_difference_in_changes_between_members_as_percent_of_their_mean_size": 0.0}, "r²SCAN-D4 against ωB97M-V": {"on_each_member's_sign": {"agree": 1, "disagree": 0, "too_close_to_tell": 1}, "on_each_pair's_order": {"agree": 1, "disagree": 0}, "mean_difference": 1.9, "mean_absolute_difference_as_percent_of_the_mean_size": 46.9, "mean_absolute_difference_in_changes_between_members_as_percent_of_their_mean_size": 16.2}, "LC-ωPBE-D3(BJ) against ωB97M-V": {"on_each_member's_sign": {"agree": 1, "disagree": 0, "too_close_to_tell": 1}, "on_each_pair's_order": {"agree": 1, "disagree": 0}, "mean_difference": 2.0, "mean_absolute_difference_as_percent_of_the_mean_size": 49.4, "mean_absolute_difference_in_changes_between_members_as_percent_of_their_mean_size": 16.2}, "CCSD(T) against ωB97M-V": {"on_each_member's_sign": {"agree": 2, "disagree": 0}, "on_each_pair's_order": {"agree": 1, "disagree": 0}, "mean_difference": 0.35, "mean_absolute_difference_as_percent_of_the_mean_size": 8.6, "mean_absolute_difference_in_changes_between_members_as_percent_of_their_mean_size": 13.5}}}]}